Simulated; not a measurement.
{"formula": "LaRh2Si2", "space_group": "I4/mmm", "property": "electron–phonon coupling and superconductivity", "method": {"name": "Harmonic phonons and their coupling to the electrons by linear response in r²SCAN, without spin–orbit coupling, and then the isotropic Eliashberg equations, with an assumed μ* of 0.13, the conventional value (arXiv:cond-mat/9604124), which we take at the phonons' root mean square energy", "program": "dft", "known_error": "In our tests on 39 superconductors it gave 0.3 to 5.5 times the measured transition temperature, and typically 1.3 times, on 20 its λ was typically 1.5 times the value inferred from experiment, and a few metals that hardly superconduct, or don't, got transitions of up to 12 K."}, "notes": ["The mesh of phonons stands for a supercell 12 Å wide. The electrons' smearing of 0.4 eV, with which the phonons were calculated, can hide a weak charge-density wave. For the sums over the Fermi surface, the phonons and their coupling were interpolated onto a much denser mesh.", "Our own script gets the gap at 0 K, which is Δ and not 2Δ, from the isotropic transition by Mitrović's fit, the coherence length from that gap, and the penetration depth from λ and the plasma energy, as means over directions for a crystal without defects."], "caution": "Some of these results are doubtful; see the notes after them.", "structure": {"cell": {"a": 4.12, "c": 10.382}, "sites": [["La", "2a", 0, 0, 0], ["Rh", "4d", 0, 0.5, 0.25], ["Si", "4e", 0, 0, 0.3695]], "relaxed_in": "r²SCAN", "starting_structure": "a calculated one from the Materials Project"}, "values": {"electron_phonon_coupling_lambda": 0.43, "lambda_by_the_element_that_moves": {"La": 0.11, "Rh": 0.17, "Si": 0.15}, "three_lowest_branches_share_of_lambda_percent": 32, "most_strongly_coupled_share_of_the_zone_that_gives_half_of_lambda_percent": 34, "superconducting_temperature_K": 0.58, "superconducting_temperature_at_other_mu_star_K": {"0.10": 1.2, "0.16": 0.22}, "superconducting_temperature_anisotropic_K": 0.94, "superconducting_temperature_by_mcmillans_formula_K": 0.69, "superconducting_temperature_by_allen_and_dynes_formula_K": 0.71, "superconducting_gap_meV": 0.088, "london_penetration_depth_nm": 58, "coherence_length_nm": 780, "sommerfeld_coefficient_with_phonon_enhancement_mJ_per_K2_per_mol_of_formula_units": 8.7, "states_of_both_spins_at_fermi_level_per_eV_per_atom": 0.51, "plasma_energy_eV": 4.1, "root_mean_square_fermi_speed_1e6_m_per_s": 0.47, "coupling_weighted_logarithmic_mean_phonon_energy_meV": 20, "coupling_weighted_root_mean_square_phonon_energy_meV": 26, "lambda_times_mean_square_phonon_energy_meV2": 280, "phonon_energy_below_which_half_of_lambda_lies_meV": 20, "highest_phonon_energy_meV": 52}, "ground_state": {"method": "r²SCAN", "program": "dft", "energy_above_hull_meV_per_atom": 0, "magnetic_order": "none"}, "notes_on_the_results": {"notes": ["The anisotropic transition temperature is from equations that let the gap vary over the Fermi surface, and follow the density of states away from the Fermi level. At a quarter of that temperature, the middle 90% of the states at the Fermi level have gaps of 0.015 to 0.160 meV, a spread of 117% of their mean. With a transition under 1 K, that spread is unsure, and isn't among the values.", "With an eighth of the points on the mesh for the Fermi surface, λ comes out 6% lower, and the transition 0.2 K lower. That is usually mostly the coarser mesh's own error, and no error bar. The full mesh's density of states is within 3% of the converged one. The phonons' own mesh wasn't refined. At q = (0.5, 0, 0.5) in the reciprocal axes of the cell that is given, where a distortion would double the primitive cell, the phonons are merely interpolated, so an instability there could be missed."]}, "run_times": {"this_property": ["r²SCAN single point, 2 runs (5 atoms): 5 s (128 k-points) and 10 s (972 k-points) on 4 vCPUs (AMD EPYC).", "r²SCAN relaxation (5 atoms, 512 k-points, 2 steps): 8 s on 4 vCPUs (AMD EPYC).", "r²SCAN DFPT electron–phonon coupling with its ground state, Boltzmann resistivity and Eliashberg equations (5 atoms, 432 k-points, 16-point q-mesh, 16,000-point fine k- and q-mesh): 53 min on 16 vCPUs (AMD EPYC).", "Together these used 14 vCPU-hours."]}}